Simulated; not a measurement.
{"formula": "SrIrSn2", "space_group": "P2_1/m", "property": "electric field gradients and quadrupole couplings", "method": {"name": "r²SCAN", "program": "dft", "known_error": "These runs use's own PAW data, which differ from the ground state's."}, "notes": ["The gradients are for atoms at rest. Vzz is the tensor's principal value of largest size. A coupling is the size of eQVzz/h, for the isotope's tabulated quadrupole moment Q (Stone, IAEA, INDC(NDS)-0833, 2021). A site's number counts its element's sites in the structure's order.", "Spin–orbit coupling is left out, which can move the gradients at and beside Ir and Sn. In our tests it moved some heavy elements' by next to nothing, and Bi's in Bi₂Se₃ by over half."], "caution": "Some of these results are doubtful; see the notes after them.", "structure": {"cell": {"a": 4.713, "b": 4.623, "c": 9.781, "beta": 103.5}, "sites": [["Sr", "2e", 0.1169, 0.25, 0.2213], ["Ir", "2e", 0.3178, 0.25, 0.6388], ["Sn", "2e", 0.4412, 0.25, 0.9096], ["Sn", "2e", 0.7512, 0.25, 0.5016]], "relaxed_in": "r²SCAN", "starting_structure": "a calculated one from the Alexandria database"}, "values": {"sites": {"Sr": {"Vzz_1e21_V_per_m2": 3.14, "asymmetry": 0.13, "isotope": "87Sr", "quadrupole_coupling_size_MHz": 23.1, "highest_NQR_line_MHz": 3.85}, "Ir": {"Vzz_1e21_V_per_m2": 4.13, "asymmetry": 0.85, "Vzz_axis": "along b", "isotope": "191Ir", "quadrupole_coupling_size_MHz": 81.4, "highest_NQR_line_MHz": 45.4}, "Sn1": {"Vzz_1e21_V_per_m2": 11.6, "asymmetry": 0.86}, "Sn2": {"Vzz_1e21_V_per_m2": -3.69, "asymmetry": 0.2}}}, "ground_state": {"method": "r²SCAN", "program": "dft", "energy_above_hull_meV_per_atom": 0, "magnetic_order": "none"}, "notes_on_the_results": {"notes": ["By Löwdin's projections in the DFT code, Ir's d orbitals hold 8.26 electrons, and dxy + dx²−y² − (dxz + dyz)/2 − dz² is −0.01, with z along the axis of Vzz. These counts move charge from anions to cations, so they compare only between sites with like neighbours, and to about 0.03 electron. A positive imbalance makes Vzz more positive, but uneven p orbitals, which aren't counted, often outweigh it.", "The gradient at Ir is less sure than the known error says.", "At Sr, Sn1 and Sn2, a coarser mesh of k-points may change the gradient by up to a quarter, or by 0.04 × 10²¹ V/m² where it is small.", "Where the asymmetry is near 1, Vzz's sign and axis say little."]}, "run_times": {"this_property": ["r²SCAN single point with electric field gradients (8 atoms, 1,836 k-points): 76 s on 16 vCPUs (Intel Xeon).", "r²SCAN single point with electric field gradients on a coarser k-mesh as a check (8 atoms, 968 k-points): 2.6 min on 4 vCPUs (Intel Xeon).", "r²SCAN single point (8 atoms, 420 k-points): 17 s on 16 vCPUs (AMD EPYC).", "Together these used 35 vCPU-minutes."]}}